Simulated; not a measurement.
{"formula": "La3Au8In3", "space_group": "Immm", "property": "optical response and colour of a metal", "method": {"name": "r²SCAN", "program": "dft", "known_error": "In our tests on 21 metals, its reflectance near 633 nm missed the measured one by 4 percentage points in the median, but by 19 to 28 in copper, TiN and AuAl₂, and in an earlier test by 38 in VN."}, "notes": ["The spectrum is that of independent particles, without local fields or spin–orbit coupling. The free electrons' damping isn't calculated, but taken as 0.1 eV. The transitions between bands are smeared by 0.1 eV, and their lifetimes, which would smooth peaks and dips, are left out.", "A reflectance is a flat surface's at normal incidence, and the colour is that of its mirror reflection in daylight. They and ε are means over polarisations. The film is free-standing and has that mean ε, and the sunlight is AM1.5G. The sphere is far smaller than the wavelength, and a value for a range is a mean over photon energy.", "r²SCAN puts the filled d bands of Au too high, so any transitions from them begin too low, in a true metal by some tenths of an eV. r²SCAN misplaces the f levels of La, so the transitions from or to them are unreliable.", "The lowest plasmon is taken as the first energy at which ε₁ rises through zero with an ε₂ under 2, or under 5 if that zero is sharp. The strongest peak of energy loss can lie far higher. Over 8 eV ε₁ often grazes zero, so the plasmon can be many eV wide, and another zero could have counted. Its energy hasn't been tested against measurement."], "values": {"unscreened_plasma_energy_of_free_electrons_eV": 3.49, "least_unscreened_plasma_energy_over_polarisations_eV": 3.13, "polarisation_of_plasmon_and_onset": "along a", "lowest_plasmon_eV": 11.07, "interband_onset_eV": null, "reflectance_percent": {"450 nm": 49, "550 nm": 61, "633 nm": 67, "650 nm": 67}, "permittivity_at_633_nm": {"ε1": -11, "ε2": 16}, "interband_ε2": {"0.5 eV": 101, "0.75 eV": 73, "1 eV": 50, "1.25 eV": 35, "1.5 eV": 25, "2 eV": 15, "3 eV": 10, "5 eV": 6.1}, "plasmonic_quality_−ε1/ε2_at_633_nm": 0.7, "colour_CIELAB": {"L*": 83, "a*": 1, "b*": 11, "C*": 11}, "sunlight_absorbed_by_an_opaque_piece_percent": 34, "daylight_through_a_10_nm_film_percent": 32, "width_of_hyperbolic_range_eV": 0.0, "absorption_of_a_small_sphere_in_water_um2_per_um3": {"400 to 700 nm": 22, "700 to 1350 nm": 4.2}, "mean_interband_ε2_from_800_to_2500_nm": 54}, "structure": {"cell": {"a": 4.617, "b": 9.983, "c": 13.918}, "sites": [["La", "2a", 0, 0, 0], ["La", "4i", 0, 0, 0.2926], ["Au", "8l", 0, 0.2908, 0.1367], ["Au", "8l", 0, 0.364, 0.3378], ["In", "2d", 0.5, 0, 0.5], ["In", "4h", 0, 0.2068, 0.5]], "relaxed_in": "r²SCAN", "starting_structure": "a calculated one from the Alexandria database"}, "ground_state": {"method": "r²SCAN", "program": "dft", "energy_above_hull_meV_per_atom": 54, "magnetic_order": "none"}, "notes_on_the_results": {"notes": ["The free electrons' plasma energy is 3.49 eV (4.1 along a, 3.1 along b and 3.1 along c). The plasmon is given for light polarised along a, where the crystal conducts best. With the transitions between bands, the lowest plasmon lies at 11.07 eV, where that polarisation's ε₁ rises through zero and ε₂, with the free electrons' part, is 1.3.", "For light polarised along a, the ε₂ of the transitions between bands is already over 1 at 0.3 eV, the lowest energy that is looked at, so no onset is given. A clear window, in which it stays under 1 just above the plasmon, is looked for only where the plasmon lies under 5 eV.", "At 633 nm, by axis, ε is −12 + 17i along a, −16 + 15i along b and −5.8 + 16i along c. Depending on the polarisation, it reflects 68% along a, 74% along b and 58% along c, a contrast of 16 points.", "The absorption of a small sphere of it in water has no strong, clear peak between 0.5 and 5 eV, but rises to 80 μm² per μm³ by 5 eV. The sphere's plasmon needs ε₁ near −3.5 and a small ε₂.", "From 3.72 eV to 3.96 eV, ε₁ is negative for one polarisation and positive for another, and that is the widest of several such stretches. But to count as hyperbolic it has to be larger in size than ε₂ in both, and no such range is 0.05 eV wide. Within that stretch it comes nearest at 3.84 eV, where ε is −1.9 + 7.9i along a, 0.31 + 7.4i along b and −2.5 + 12i along c."]}, "run_times": {"this_property": ["r²SCAN single point with independent-particle optics (14 atoms, 288 k-points, 144-point k-mesh for the optics, 240 bands, k·p interpolation between the k-points): 94 s on 16 vCPUs (Intel Xeon)."]}}